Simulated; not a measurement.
{"formula": "ZnMnO2", "space_group": "Pna2_1", "property": "infrared spectrum", "method": {"name": "r²SCAN+U (U = 1.7 eV on Mn), from the harmonic vibrations at Γ and the Born charges, with those charges from Berry phases, and with the electronic permittivity in HSE06", "program": "dft", "known_error": "In our tests of r²SCAN on 200 measured infrared and Raman lines of 41 crystals, half of the frequencies were within 1.6% and nine in ten within 7%, soft ones worst, but no intensity was compared with a measurement; none of those tests was on a magnet."}, "notes": ["In our tests HSE06's electronic permittivity was 5% below the measured one in MnO, and 7 to 25% below PBEsol+U's in four oxides.", "By symmetry, the optical modes are 12A2, seen in Raman spectra alone; and 11A1 + 11B1 + 11B2, seen in both Raman and infrared spectra.", "Only a few kinds of bond are examined in naming a mode's motion, so it may also stretch others.", "The lines are at their harmonic, transverse frequencies. Stability away from Γ wasn't calculated. Intensities are areas, averaged over directions and for a mole of the formula as it's written. A relative one has the largest as 100, and is null where symmetry forbids the line. Brackets give the direction of the field that is absorbed. Only the main shares of the kinetic energy are given.", "The remaining notes are on the crystal's structure and ground state.", "In our tests on oxides of divalent Mn or Ni, the gap in r²SCAN with a U was mostly too narrow, by up to 1.8 eV.", "r²SCAN+U can choose the wrong magnetic order, or give one to a crystal that really has none."], "caution": "Some of these results are doubtful; see the notes after them.", "values": {"infrared_active_lines": 33, "strongest_line_cm-1": 373, "its_intensity_km_per_mol": 699, "total_intensity_km_per_mol": 2032, "highest_polar_longitudinal_frequency_cm-1": 578, "lines": [{"frequency_cm-1": 82, "symmetry": "B1 (∥ a)", "relative_intensity": 0, "raman_active": true, "kinetic_energy": "Zn 42%, Mn 41%, O 17%"}, {"frequency_cm-1": 86, "symmetry": "A2", "relative_intensity": null, "raman_active": true, "kinetic_energy": "Mn 42%, Zn 41%, O 17%"}, {"frequency_cm-1": 89, "symmetry": "A1 (∥ c)", "relative_intensity": 0, "raman_active": true, "kinetic_energy": "Zn 46%, Mn 38%, O 16%"}, {"frequency_cm-1": 112, "symmetry": "B1 (∥ a)", "relative_intensity": 0, "raman_active": true, "kinetic_energy": "Zn 44%, Mn 43%"}, {"frequency_cm-1": 113, "symmetry": "A2", "relative_intensity": null, "raman_active": true, "kinetic_energy": "Zn 81%"}, {"frequency_cm-1": 116, "symmetry": "B2 (∥ b)", "relative_intensity": 0, "raman_active": true, "kinetic_energy": "Mn 45%, Zn 42%"}, {"frequency_cm-1": 118, "symmetry": "A1 (∥ c)", "relative_intensity": 0, "raman_active": true, "kinetic_energy": "Mn 59%, Zn 26%, O 15%"}, {"frequency_cm-1": 124, "symmetry": "A2", "relative_intensity": null, "raman_active": true, "kinetic_energy": "Mn 82%"}, {"frequency_cm-1": 128, "symmetry": "A1 (∥ c)", "relative_intensity": 0, "raman_active": true, "kinetic_energy": "Zn 53%, Mn 35%"}, {"frequency_cm-1": 155, "symmetry": "A2", "relative_intensity": null, "raman_active": true, "kinetic_energy": "Mn 46%, Zn 45%"}, {"frequency_cm-1": 158, "symmetry": "B2 (∥ b)", "relative_intensity": 0, "raman_active": true, "kinetic_energy": "Mn 60%, Zn 30%"}, {"frequency_cm-1": 161, "symmetry": "B1 (∥ a)", "relative_intensity": 0, "raman_active": true, "kinetic_energy": "Zn 45%, Mn 45%"}, {"frequency_cm-1": 162, "symmetry": "A1 (∥ c)", "relative_intensity": 0, "raman_active": true, "kinetic_energy": "Zn 51%, Mn 40%"}, {"frequency_cm-1": 163, "symmetry": "B2 (∥ b)", "relative_intensity": 0, "raman_active": true, "kinetic_energy": "Zn 61%, Mn 31%"}, {"frequency_cm-1": 217, "symmetry": "A2", "relative_intensity": null, "raman_active": true, "kinetic_energy": "Zn 55%, Mn 36%"}, {"frequency_cm-1": 219, "symmetry": "B1 (∥ a)", "relative_intensity": 0, "raman_active": true, "kinetic_energy": "Mn 48%, Zn 44%"}, {"frequency_cm-1": 228, "symmetry": "A2", "relative_intensity": null, "raman_active": true, "kinetic_energy": "Mn 47%, Zn 46%"}, {"frequency_cm-1": 243, "symmetry": "A1 (∥ c)", "relative_intensity": 0, "raman_active": true, "kinetic_energy": "Zn 51%, Mn 49%"}, {"frequency_cm-1": 245, "symmetry": "B2 (∥ b)", "relative_intensity": 0, "raman_active": true, "kinetic_energy": "Zn 52%, Mn 48%"}, {"frequency_cm-1": 255, "symmetry": "B2 (∥ b)", "relative_intensity": 0, "raman_active": true, "kinetic_energy": "Zn 50%, Mn 49%"}, {"frequency_cm-1": 258, "symmetry": "B1 (∥ a)", "relative_intensity": 0, "raman_active": true, "kinetic_energy": "Zn 53%, Mn 45%"}, {"frequency_cm-1": 373, "symmetry": "A1 (∥ c)", "relative_intensity": 100, "raman_active": true, "kinetic_energy": "O 79%", "motion": "stretches Mn–O and Zn–O"}, {"frequency_cm-1": 393, "symmetry": "B1 (∥ a)", "relative_intensity": 93, "raman_active": true, "kinetic_energy": "O 79%", "motion": "stretches Mn–O and Zn–O"}, {"frequency_cm-1": 395, "symmetry": "B2 (∥ b)", "relative_intensity": 96, "raman_active": true, "kinetic_energy": "O 79%", "motion": "stretches Mn–O and Zn–O"}, {"frequency_cm-1": 408, "symmetry": "A2", "relative_intensity": null, "raman_active": true, "kinetic_energy": "O 83%, Mn 16%", "motion": "stretches Mn–O"}, {"frequency_cm-1": 415, "symmetry": "B1 (∥ a)", "relative_intensity": 0, "raman_active": true, "kinetic_energy": "O 84%", "motion": "stretches Mn–O"}, {"frequency_cm-1": 415, "symmetry": "A1 (∥ c)", "relative_intensity": 0, "raman_active": true, "kinetic_energy": "O 83%", "motion": "stretches Mn–O"}, {"frequency_cm-1": 417, "symmetry": "A2", "relative_intensity": null, "raman_active": true, "kinetic_energy": "O 85%", "motion": "stretches Zn–O and Mn–O"}, {"frequency_cm-1": 420, "symmetry": "B1 (∥ a)", "relative_intensity": 0, "raman_active": true, "kinetic_energy": "O 84%", "motion": "stretches Mn–O and Zn–O"}, {"frequency_cm-1": 430, "symmetry": "A2", "relative_intensity": null, "raman_active": true, "kinetic_energy": "O 86%", "motion": "stretches Zn–O"}, {"frequency_cm-1": 432, "symmetry": "A1 (∥ c)", "relative_intensity": 0, "raman_active": true, "kinetic_energy": "O 84%", "motion": "stretches Mn–O"}, {"frequency_cm-1": 439, "symmetry": "B2 (∥ b)", "relative_intensity": 0, "raman_active": true, "kinetic_energy": "O 86%", "motion": "stretches Mn–O"}, {"frequency_cm-1": 447, "symmetry": "B2 (∥ b)", "relative_intensity": 0, "raman_active": true, "kinetic_energy": "O 93%", "motion": "stretches Mn–O"}, {"frequency_cm-1": 454, "symmetry": "A1 (∥ c)", "relative_intensity": 0, "raman_active": true, "kinetic_energy": "O 89%", "motion": "stretches Zn–O"}, {"frequency_cm-1": 470, "symmetry": "A2", "relative_intensity": null, "raman_active": true, "kinetic_energy": "O 90%", "motion": "stretches Mn–O and Zn–O"}, {"frequency_cm-1": 470, "symmetry": "B1 (∥ a)", "relative_intensity": 0, "raman_active": true, "kinetic_energy": "O 90%", "motion": "stretches Zn–O"}, {"frequency_cm-1": 473, "symmetry": "B2 (∥ b)", "relative_intensity": 0, "raman_active": true, "kinetic_energy": "O 93%", "motion": "stretches Zn–O"}, {"frequency_cm-1": 475, "symmetry": "A1 (∥ c)", "relative_intensity": 0, "raman_active": true, "kinetic_energy": "O 92%", "motion": "stretches Zn–O"}, {"frequency_cm-1": 494, "symmetry": "B2 (∥ b)", "relative_intensity": 0, "raman_active": true, "kinetic_energy": "O 97%", "motion": "stretches Mn–O"}, {"frequency_cm-1": 500, "symmetry": "A1 (∥ c)", "relative_intensity": 0, "raman_active": true, "kinetic_energy": "O 99%", "motion": "stretches Zn–O and Mn–O"}, {"frequency_cm-1": 505, "symmetry": "A2", "relative_intensity": null, "raman_active": true, "kinetic_energy": "O 95%", "motion": "stretches Mn–O and Zn–O"}, {"frequency_cm-1": 509, "symmetry": "B1 (∥ a)", "relative_intensity": 0, "raman_active": true, "kinetic_energy": "O 96%", "motion": "stretches Mn–O and Zn–O"}, {"frequency_cm-1": 526, "symmetry": "B2 (∥ b)", "relative_intensity": 0, "raman_active": true, "kinetic_energy": "O 100%", "motion": "stretches Zn–O"}, {"frequency_cm-1": 532, "symmetry": "B1 (∥ a)", "relative_intensity": 0, "raman_active": true, "kinetic_energy": "O 95%", "motion": "stretches Zn–O"}, {"frequency_cm-1": 533, "symmetry": "A2", "relative_intensity": null, "raman_active": true, "kinetic_energy": "O 94%", "motion": "stretches Zn–O"}]}, "structure": {"cell": {"a": 5.697, "b": 6.635, "c": 5.319}, "sites": [["Zn", "4a", 0.0792, 0.1253, 0], ["Mn", "4a", 0.0839, 0.6244, 0.0004], ["O", "4a", 0.0765, 0.1184, 0.6285], ["O", "4a", 0.0907, 0.6318, 0.613]], "relaxed_in": "r²SCAN+U (U = 1.7 eV on Mn)", "starting_structure": "a calculated one from the Alexandria database"}, "ground_state": {"method": "r²SCAN+U", "program": "dft", "energy_above_hull_meV_per_atom": 9, "magnetic_order": "antiferromagnetic"}, "notes_on_the_results": {"notes": ["The second strongest line, at 395 cm⁻¹, is 96% as strong as the strongest, so a small error could make them change places.", "The Born charges, as means over directions and each element's atoms, are 2.09 for Zn, 2.10 for Mn and −2.09 for O."]}, "run_times": {"this_property": ["r²SCAN+U finite-difference Γ-point phonons with their ground state (16 atoms, 120 k-points, spin-polarised): 13 min on 16 vCPUs (Intel Xeon).", "r²SCAN+U single point with Berry-phase polarisation, 25 runs (16 atoms, 294 k-points, spin-polarised): 25 to 94 s each on 16 vCPUs, summing to 20 min.", "HSE06 single point (16 atoms, 48 k-points, spin-polarised): 63 s on 16 vCPUs (AMD EPYC).", "HSE06 DFPT permittivity and Born charges with their ground state (16 atoms, 48 k-points, further k-points of its own for the field's response, spin-polarised): 11 min on 32 vCPUs (AMD EPYC).", "Together these used 15 vCPU-hours."]}}